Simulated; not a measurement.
{"formula": "Pt3Cu2Zn", "space_group": "P-3m1", "property": "optical response and colour of a metal", "method": {"name": "r²SCAN", "program": "dft", "known_error": "In our tests on 21 metals, its reflectance near 633 nm missed the measured one by 4 percentage points in the median, but by 19 to 28 in copper, TiN and AuAl₂, and in an earlier test by 38 in VN."}, "notes": ["The spectrum is that of independent particles, without local fields or spin–orbit coupling. The free electrons' damping isn't calculated, but taken as 0.1 eV. The transitions between bands are smeared by 0.1 eV, and their lifetimes, which would smooth peaks and dips, are left out.", "A reflectance is a flat surface's at normal incidence, and the colour is that of its mirror reflection in daylight. They and ε are means over polarisations. The film is free-standing and has that mean ε, and the sunlight is AM1.5G. The sphere is far smaller than the wavelength, and a value for a range is a mean over photon energy.", "r²SCAN puts the filled d bands of Cu too high, so any transitions from them begin too low, in a true metal by some tenths of an eV.", "The lowest plasmon is taken as the first energy at which ε₁ rises through zero with an ε₂ under 2, or under 5 if that zero is sharp. The strongest peak of energy loss can lie far higher. Over 8 eV ε₁ often grazes zero, so the plasmon can be many eV wide, and another zero could have counted. Its energy hasn't been tested against measurement."], "structure": {"cell": {"a": 4.251, "c": 5.21}, "sites": [["Pt", "1a", 0, 0, 0], ["Pt", "2d", "1/3", "2/3", 0.3337], ["Cu", "2d", "1/3", "2/3", 0.8381], ["Zn", "1b", 0, 0, 0.5]], "relaxed_in": "r²SCAN", "starting_structure": "a calculated one from the Alexandria database"}, "values": {"unscreened_plasma_energy_of_free_electrons_eV": 5.4, "polarisation_of_plasmon_and_onset": "none, as they are those of the mean ε", "lowest_plasmon_eV": 18.65, "interband_onset_eV": null, "reflectance_percent": {"450 nm": 55, "550 nm": 63, "633 nm": 62, "650 nm": 61}, "permittivity_at_633_nm": {"ε1": -5.8, "ε2": 25}, "interband_ε2": {"0.5 eV": 36, "0.75 eV": 28, "1 eV": 28, "1.25 eV": 33, "1.5 eV": 29, "2 eV": 24, "3 eV": 10, "5 eV": 5.6}, "plasmonic_quality_−ε1/ε2_at_633_nm": 0.24, "colour_CIELAB": {"L*": 83, "a*": -2, "b*": 6, "C*": 6}, "sunlight_absorbed_by_an_opaque_piece_percent": 37, "daylight_through_a_10_nm_film_percent": 21, "width_of_hyperbolic_range_eV": 0.0, "absorption_of_a_small_sphere_in_water_um2_per_um3": {"400 to 700 nm": 17, "700 to 1350 nm": 4.7}, "mean_interband_ε2_from_800_to_2500_nm": 30}, "ground_state": {"method": "r²SCAN", "program": "dft", "energy_above_hull_meV_per_atom": 10, "magnetic_order": "none"}, "notes_on_the_results": {"notes": ["The mean ε₁ first rises through zero at 4.96 eV, but with an ε₂ of 5.6 that is too damped to count as a plasmon. The lowest zero that is sharp, or has little loss, is the plasmon at 18.65 eV.", "The mean ε₂ of the transitions between bands is already over 1 at 0.3 eV, the lowest energy that is looked at, so no onset is given. A clear window, in which it stays under 1 just above the plasmon, is looked for only where the plasmon lies under 5 eV.", "The absorption of a small sphere of it in water has no strong, clear peak between 0.5 and 5 eV, but rises to 68 μm² per μm³ by 5 eV. The sphere's plasmon needs ε₁ near −3.5 and a small ε₂.", "From 1.17 eV to 1.24 eV, ε₁ is negative for one polarisation and positive for another, and that is the widest of several such stretches. But to count as hyperbolic it has to be larger in size than ε₂ in both, and no such range is 0.05 eV wide. Within that stretch it comes nearest at 1.22 eV, where ε is −4.1 + 35i across c and 0.04 + 33i along c."]}, "run_times": {"this_property": ["r²SCAN single point with independent-particle optics (6 atoms, 900 k-points, 96 bands, k·p interpolation between the k-points): 96 s on 4 vCPUs (AMD EPYC)."]}}